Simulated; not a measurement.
{"formula": "Y3ScAs4", "space_group": "P2/c", "property": "plasma frequency and Fermi velocity", "method": {"name": "r²SCAN", "program": "The DFT code and BoltzTraP2 26.3.1", "known_error": "In our tests on 28 metals, its plasma frequencies missed the measured ones by 13% in the median and were mostly too high, most of all in the magnets Fe and FeSn, at 1.7 and 2.6 times the measured."}, "caution": "Some of these results are doubtful; see the notes after them.", "values": {"plasma_frequency_eV": null, "rms_fermi_velocity_1e5_m_per_s": null, "resistivity_times_mean_free_path_1e-16_ohm_m2": null}, "structure": {"cell": {"a": 7.031, "b": 8.124, "c": 7.036, "beta": 109.46}, "sites": [["Y", "2e", 0, 0.1239, 0.25], ["Y", "2e", 0, 0.6266, 0.25], ["Y", "2f", 0.5, 0.3737, 0.25], ["Sc", "2f", 0.5, 0.8764, 0.25], ["As", "4g", 0.2543, 0.3698, 0.5053], ["As", "4g", 0.2604, 0.1194, 0.9994]], "relaxed_in": "r²SCAN", "starting_structure": "a calculated one from the Alexandria database"}, "ground_state": {"method": "r²SCAN", "program": "dft", "energy_above_hull_meV_per_atom": 19, "magnetic_order": "none"}, "notes_on_the_results": {"notes": ["The sums over the Fermi surface are at 300 K, without spin–orbit coupling. The plasma frequency is Drude's, unscreened. All electrons are taken to have one mean free path λ, which isn't calculated. Correlations that make electrons heavier are left out. The figures below failed a check, so they are only a guide, and aren't given as values.", "The plasma frequency is 1.92 eV along [10−1], 1.74 along [101] and 1.73 along b, with a root mean square of 1.80. The root-mean-square velocity is 5.91 × 10⁵ m/s. On their own k-mesh, these sums have 0.084 states per eV and atom at the Fermi level.", "The resistivity times λ is 82.5 × 10⁻¹⁶ Ω m² along [10−1], 99.4 along [101] and 100 along b, with a harmonic mean of 93.2.", "These figures aren't quite converged: between the two densest k-meshes that were used, the lowest, the middle and the highest plasma frequency differ by 0.07, 0.08 and 0.03 eV, and their root mean square by 3%.", "These figures fail our check of the slopes at some points, where the interpolated ones are about 9% too shallow."]}, "run_times": {"this_property": ["r²SCAN single point with band energies, 19 runs (16 atoms, 120 k-points): from 22 s (bands at 166 k-points) to 3.5 min (bands at 1,401 k-points) on 16 vCPUs (Intel Xeon), summing to 35 min.", "BoltzTraP2, band interpolation and Boltzmann transport, 4 runs (16 atoms, 7 bands): from 3 s (448 irreducible k-points) to 7 s (1,162 irreducible k-points) on 4 vCPUs (AMD EPYC), summing to 18 s.", "BoltzTraP2, band interpolation and Boltzmann transport, 2 runs (16 atoms, 7 bands): 22 s (3,374 irreducible k-points) and 3.8 min (9,810 irreducible k-points) on 32 vCPUs (AMD EPYC).", "Together these used 12 vCPU-hours."]}}